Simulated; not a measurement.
{"formula": "Sc4Co3In", "space_group": "P4/mmm", "property": "optical response and colour of a metal", "method": {"name": "r²SCAN", "program": "dft", "known_error": "In our tests on 21 metals, its reflectance near 633 nm missed the measured one by 4 percentage points in the median, but by 19 to 28 in copper, TiN and AuAl₂, and in an earlier test by 38 in VN."}, "notes": ["The spectrum is that of independent particles, without local fields or spin–orbit coupling. The free electrons' damping isn't calculated, but taken as 0.1 eV. The transitions between bands are smeared by 0.1 eV, and their lifetimes, which would smooth peaks and dips, are left out.", "A reflectance is a flat surface's at normal incidence, and the colour is that of its mirror reflection in daylight. They and ε are means over polarisations. The film is free-standing and has that mean ε, and the sunlight is AM1.5G. The sphere is far smaller than the wavelength, and a value for a range is a mean over photon energy. The dip is the lowest clear local minimum from 390 to 750 nm, and its place is only rough.", "These are the figures of the magnetic order that is given, and can change much with that order. The plasma energy and colour can be far off if the moments are false.", "The lowest plasmon is taken as the first energy at which ε₁ rises through zero with an ε₂ under 2, or under 5 if that zero is sharp. The strongest peak of energy loss can lie far higher. Over 8 eV ε₁ often grazes zero, so the plasmon can be many eV wide, and another zero could have counted. Its energy hasn't been tested against measurement.", "The remaining notes are on the crystal's structure and ground state.", "r²SCAN puts the magnetic metals Cr, Fe and Co too low in energy beside many of their compounds, so one that has been made can seem unstable, most of all where that element is among its competing phases.", "r²SCAN can give a metal moments that are too large, or that the real one lacks, and can choose the wrong order."], "structure": {"cell": {"a": 3.199, "c": 13.564}, "sites": [["Sc", "2g", 0, 0, 0.1147], ["Sc", "2g", 0, 0, 0.3414], ["Co", "1c", 0.5, 0.5, 0], ["Co", "2h", 0.5, 0.5, 0.2353], ["In", "1d", 0.5, 0.5, 0.5]], "relaxed_in": "r²SCAN", "starting_structure": "a guess, made by putting other elements into another crystal's structure, and relaxing or resizing it with learned potentials"}, "values": {"unscreened_plasma_energy_of_free_electrons_eV": 3.67, "least_unscreened_plasma_energy_over_polarisations_eV": 2.91, "polarisation_of_plasmon_and_onset": "across c", "lowest_plasmon_eV": 13.34, "interband_onset_eV": null, "reflectance_percent": {"450 nm": 49, "550 nm": 45, "633 nm": 44, "650 nm": 45}, "permittivity_at_633_nm": {"ε1": 6.7, "ε2": 15}, "dip_in_reflectance": {"wavelength_nm": 600, "reflectance_percent": 44}, "interband_ε2": {"0.5 eV": 30, "0.75 eV": 31, "1 eV": 20, "1.25 eV": 17, "1.5 eV": 17, "2 eV": 15, "3 eV": 17, "5 eV": 9.4}, "colour_CIELAB": {"L*": 73, "a*": -1, "b*": -4, "C*": 4}, "sunlight_absorbed_by_an_opaque_piece_percent": 50, "daylight_through_a_10_nm_film_percent": 26, "width_of_hyperbolic_range_eV": 0.0, "absorption_of_a_small_sphere_in_water_um2_per_um3": {"400 to 700 nm": 12, "700 to 1350 nm": 6.6}, "mean_interband_ε2_from_800_to_2500_nm": 22}, "ground_state": {"method": "r²SCAN", "program": "dft", "energy_above_hull_meV_per_atom": 1, "magnetic_order": "ferromagnetic"}, "notes_on_the_results": {"notes": ["The free electrons' plasma energy is 3.67 eV (4.0 across c and 2.9 along c). The plasmon is given for light polarised across c, where the crystal conducts best. That polarisation's ε₁ first rises through zero at 1.15 eV, but with an ε₂ of 19 that is too damped to count as a plasmon. The lowest zero that is sharp, or has little loss, is the plasmon at 13.34 eV.", "Up to 8 eV, the mean ε₂ of the transitions between bands has a local peak of 20 at 2.5 eV. For light polarised across c, the ε₂ of the transitions between bands is already over 1 at 0.3 eV, the lowest energy that is looked at, so no onset is given. A clear window, in which it stays under 1 just above the plasmon, is looked for only where the plasmon lies under 5 eV.", "At 633 nm, depending on the polarisation, it reflects 43% across c and 47% along c, a contrast of 4 points.", "The absorption of a small sphere of it in water has no strong, clear peak between 0.5 and 5 eV, but rises to 54 μm² per μm³ by 5 eV. The sphere's plasmon needs ε₁ near −3.5 and a small ε₂.", "From 2.94 eV to 3.46 eV, ε₁ is negative for one polarisation and positive for another, and that is the widest of several such stretches. But to count as hyperbolic it has to be larger in size than ε₂ in both, and no such range is 0.05 eV wide. Within that stretch it comes nearest at 3.41 eV, where ε is 0.81 + 17i across c and −0.76 + 15i along c."]}, "run_times": {"this_property": ["r²SCAN single point with independent-particle optics (8 atoms, 676 k-points, 77 empty bands, k·p interpolation between the k-points, spin-polarised): 66 min on 4 vCPUs (AMD EPYC)."]}}